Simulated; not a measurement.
{"formula": "BaYCuS3", "space_group": "Cmcm", "property": "Bader charges", "method": {"name": "r²SCAN, with Bader's analysis of the density", "program": "our DFT code", "known_error": "In our tests on over 100 crystals, our DFT code's and VASP's mean charges of an element differed by 0.01 e in the median, and by about 0.3 e at most, in perchlorates, where our DFT code's match a calculation with all the electrons."}, "notes": ["A Bader charge is not an oxidation state: in a salt it's usually smaller, and in an alloy it also counts how the atoms share the space.", "Our own script averages the atoms' charges, and gives any maximum of the density on a bond between two like atoms of a non-metal or metalloid to those atoms.", "The remaining notes are on the crystal's structure and ground state.", "r²SCAN puts Cu's and Ag's filled d levels too high, so such a compound's gap is typically 0.6 to 1.1 eV too narrow, and can close."], "structure": {"cell": {"a": 4.012, "b": 13.525, "c": 10.241}, "sites": [["Ba", "4c", 0, 0.256, 0.25], ["Y", "4a", 0, 0, 0], ["Cu", "4c", 0, 0.5321, 0.25], ["S", "4c", 0, 0.9346, 0.25], ["S", "8f", 0, 0.3687, 0.5644]], "relaxed_in": "r²SCAN", "starting_structure": "a calculated one from the Open Quantum Materials Database"}, "values": {"mean_charges_e": {"Ba": 1.49, "Y": 2.01, "Cu": 0.4, "S": -1.3}, "mean_basin_volumes_Å3": {"Ba": 26.0, "Y": 14.1, "Cu": 13.4, "S": 28.5}}, "ground_state": {"method": "r²SCAN", "program": "our DFT code", "energy_above_hull_meV_per_atom": 0, "magnetic_order": "none"}, "notes_on_the_results": {"notes": ["The remaining notes are on the crystal's structure and ground state.", "The crystal's relaxation began in space group Pnma with 24 atoms in the primitive cell, and ended within 0.03 Å of the higher symmetry of space group Cmcm."]}, "run_times": {"this_property": ["Our DFT code, r²SCAN single point with Bader charges (12 atoms, 144 k-points): 22 s on 4 vCPUs (AMD EPYC)."]}}